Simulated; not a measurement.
{"formula": "Y2Pt6Ge", "space_group": "C2/m", "property": "plasma frequency and Fermi velocity", "method": {"name": "r²SCAN", "program": "The DFT code and BoltzTraP2 26.3.1", "known_error": "In our tests on 28 metals, its plasma frequencies missed the measured ones by 13% in the median and were mostly too high, most of all in the magnets Fe and FeSn, at 1.7 and 2.6 times the measured."}, "notes": ["BoltzTraP2 interpolated the bands from 2496 irreducible k-points. The sums over the Fermi surface are at 300 K, without spin–orbit coupling. The plasma frequency is Drude's, unscreened. All electrons are taken to have one mean free path λ, which isn't calculated. Correlations that make electrons heavier are left out."], "structure": {"cell": {"a": 9.634, "b": 5.596, "c": 6.191, "beta": 103.77}, "sites": [["Y", "4i", 0.3552, 0, 0.141], ["Pt", "4i", 0.1241, 0, 0.6981], ["Pt", "8j", 0.1332, 0.2567, 0.3112], ["Ge", "2a", 0, 0, 0]], "relaxed_in": "r²SCAN", "starting_structure": "a calculated one from the Alexandria database"}, "values": {"plasma_frequency_eV": 3.63, "rms_fermi_velocity_1e5_m_per_s": 5.09, "resistivity_times_mean_free_path_1e-16_ohm_m2": 20.1, "lowest_plasma_frequency_eV": 3.32, "highest_plasma_frequency_eV": 3.98, "resistivity_times_mean_free_path_along_best_axis_1e-16_ohm_m2": 16.5, "resistivity_times_mean_free_path_along_worst_axis_1e-16_ohm_m2": 23.9}, "ground_state": {"method": "r²SCAN", "program": "dft", "energy_above_hull_meV_per_atom": 8, "magnetic_order": "none"}, "notes_on_the_results": {"notes": ["The plasma frequency is 3.98 eV at 10° from [101], 3.54 at 15° from [10−1] and 3.32 along b, with a root mean square of 3.63. On their own k-mesh, these sums have 0.35 states per eV and atom at the Fermi level.", "The resistivity times λ is 16.5 × 10⁻¹⁶ Ω m² at 11° from [101], 21.4 at 14° from [10−1] and 23.9 along b, with a harmonic mean of 20.1.", "The remaining notes are on the crystal's structure and ground state.", "The crystal lies 8 meV per atom above another structure of this formula, one built by analogy with a form of Ce₂Pt₆Ge, in space group P-3m1."]}, "run_times": {"this_property": ["r²SCAN single point with band energies, 9 runs (9 atoms, 294 k-points): from 14 s (bands at 144 k-points) to 24 s (bands at 999 k-points) on 16 vCPUs (AMD EPYC), summing to 2.8 min.", "BoltzTraP2, band interpolation and Boltzmann transport, 4 runs (9 atoms): from 4 s (6 bands, 355 irreducible k-points) to 31 s (6 bands, 2,496 irreducible k-points) on 4 vCPUs (AMD EPYC), summing to 46 s.", "Together these used 48 vCPU-minutes."]}}